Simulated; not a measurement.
{"material": "amorphous Si₈₁H₁₉ at 2.291 g/cm³", "nominal_atomic_percent": {"H": 19.0, "Si": 81.0}, "how_its_cells_were_made": "Learned potentials (NEPs) cooled 6 melts of about 116 atoms (starting temperature 1900 to 2000 K) at 4.1 to 280 K/ps, at the stated density. Of several coolings of each, the amorphous one of lowest energy was annealed by the learned potential PET-MAD. The amorphous ones were 5 from NEP89 and 1 from the NEP fitted to PBEsol. VASP, in r²SCAN+rVV10 without spin, then relaxed each glass's atoms at 0 K. Springs hindered gas molecules from forming while it was hot. The density is an input. So fast a quench leaves far more dangling bonds than a real film has, and the composition may really crystallise or unmix.", "cell": "Number 2 of 6. One cell's values scatter about the glass's.", "atoms_in_the_cell": {"H": 22, "Si": 93}, "structure": {"method": "A learned potential's quench, last relaxed in r²SCAN+rVV10 by our DFT code.", "cubic_cell_side_angstrom": 12.406, "positions_angstrom": {"H": [[6.48, 2.86, 9.45], [1.24, 11.84, 4.82], [6.56, 2.44, 5.03], [8.2, 2.74, 6.79], [2.85, 6.84, 9.43], [0.6, 10.28, 0.0], [0.34, 2.09, 4.88], [5.39, 7.0, 9.22], [4.22, 6.7, 7.11], [8.51, 4.48, 8.11], [9.6, 2.15, 0.05], [7.01, 9.56, 0.93], [6.16, 5.15, 7.98], [8.44, 2.38, 9.17], [10.82, 3.65, 5.24], [12.15, 5.17, 9.76], [6.98, 1.12, 10.35], [9.35, 0.8, 10.57], [7.84, 6.22, 11.6], [10.44, 5.5, 11.38], [0.38, 10.7, 7.0], [1.55, 6.62, 11.44]], "Si": [[9.97, 8.8, 5.93], [6.96, 11.47, 5.51], [4.77, 10.76, 9.9], [1.68, 4.82, 6.05], [10.51, 1.59, 3.53], [9.09, 5.04, 9.35], [8.51, 4.69, 3.66], [10.67, 0.11, 5.38], [1.97, 0.76, 2.0], [4.86, 0.77, 0.25], [10.67, 0.67, 11.26], [6.8, 8.81, 12.06], [7.1, 11.99, 3.23], [11.81, 2.62, 11.6], [4.97, 7.29, 12.33], [10.17, 10.48, 9.25], [1.61, 9.71, 9.74], [5.28, 6.06, 10.35], [1.03, 11.32, 8.19], [8.41, 1.71, 7.84], [4.88, 3.08, 0.53], [6.9, 0.34, 11.61], [3.03, 10.51, 11.38], [4.7, 2.91, 6.84], [1.7, 8.55, 5.12], [8.39, 5.29, 5.92], [1.65, 6.26, 2.73], [0.44, 7.31, 12.17], [1.63, 2.84, 4.86], [10.58, 0.98, 7.54], [7.27, 8.42, 8.25], [3.32, 1.42, 5.57], [3.78, 4.42, 9.88], [10.45, 11.62, 0.78], [8.9, 8.04, 11.51], [10.73, 3.91, 3.26], [4.81, 6.37, 5.76], [8.06, 7.57, 6.25], [11.13, 5.88, 0.26], [4.82, 3.9, 2.7], [11.71, 2.92, 7.91], [8.95, 10.77, 2.55], [3.45, 10.05, 4.48], [10.66, 7.91, 3.9], [2.59, 2.96, 2.76], [1.59, 2.03, 10.94], [0.16, 9.19, 3.47], [11.92, 5.94, 3.79], [3.4, 8.91, 0.64], [2.75, 6.41, 4.74], [8.77, 8.47, 2.61], [12.36, 11.42, 4.18], [0.01, 9.39, 11.35], [0.68, 7.93, 7.18], [11.6, 12.25, 9.25], [7.92, 10.65, 8.63], [4.86, 9.13, 8.19], [6.39, 8.13, 2.92], [10.93, 8.6, 8.08], [6.82, 0.06, 7.59], [9.2, 7.37, 9.28], [2.9, 4.07, 7.81], [11.78, 3.87, 1.14], [9.28, 6.92, 1.02], [2.66, 8.03, 8.54], [6.16, 8.07, 5.15], [2.64, 0.27, 12.16], [5.57, 6.16, 1.93], [9.17, 10.81, 5.02], [4.69, 0.3, 8.7], [8.27, 1.49, 2.77], [5.21, 9.98, 5.99], [12.19, 6.04, 6.11], [12.05, 0.27, 2.23], [1.57, 2.3, 8.53], [6.85, 3.05, 3.7], [11.16, 4.04, 9.85], [1.62, 4.45, 1.31], [3.34, 12.29, 3.76], [2.88, 3.76, 11.87], [8.25, 1.69, 0.5], [10.2, 9.93, 11.54], [10.57, 4.46, 6.5], [6.89, 10.65, 10.71], [2.64, 0.46, 7.57], [5.05, 2.54, 9.16], [1.39, 8.25, 1.65], [7.71, 5.35, 1.6], [6.18, 4.67, 6.55], [5.07, 11.98, 2.23], [4.67, 9.68, 2.44], [7.09, 3.64, 0.13], [7.33, 5.07, 10.79]]}}, "density": {"method": "It's an input.", "g_per_cm3": 2.29}, "pressure": {"method": "The static pressure at that density, in r²SCAN+rVV10 by our DFT code.", "known_error": "It was within 1.5 GPa of VASP's in 19 films. It depends on the quench, and isn't a prediction of a deposited film's stress.", "gpa": 4.2}, "thermal_conductivity": {"method": "Calculated by the harmonic theory of Allen and Feldman, in r²SCAN+rVV10 without spin, by our plane-wave PAW DFT code. That relaxed the cell's atoms again at its volume, to 0.003 eV/Å, and found its force constants by perturbation theory, at 500 eV and the k-point (¼, ¼, ¼). They were interpolated to 4×4×4 wavevectors, with the long-ranged forces of the Born charges. A mode's diffusivity sums its couplings to the others by the heat flux, and we gave that sum's delta function a Gaussian's standard deviation of 1.2 meV, which is four spacings of the lower half of the modes. The modes have Bose–Einstein statistics, and the structure is frozen at every temperature. Anharmonicity, the long free paths of sound waves, any electrons' heat and a film's interfaces are left out.", "known_error": "It failed its check, and can read far too low. For 17 films of silicon nitride, silicon and carbon at room temperature, it gave a median 0.7 of the measured value, and 0.4 to 1.0 for eight in ten. It told them apart no better than one constant does. Hydrogenated silicon came out at a third of the measured value, and a bulk diamond-like carbon at under a tenth. Three carbon films read 0.8 to 1.5 at room temperature, and 0.4 to 0.9 at 100 K.", "cautions": ["Some of these results are doubtful; see the notes after them."], "at_300_k_w_per_m_k": 0.668, "along_x_y_and_z_at_300_k_w_per_m_k": [0.715, 0.64, 0.648], "by_temperature_w_per_m_k": {"100 K": 0.4, "150 K": 0.52, "200 K": 0.593, "250 K": 0.638, "300 K": 0.668, "400 K": 0.701, "500 K": 0.718, "600 K": 0.728}, "notes_on_the_results": {"cautions": ["In this cell, halving or doubling the Gaussian changes the value at 100 K by 16%."]}}, "dielectric_response": {"method": "Perturbation theory in r²SCAN+rVV10 by our DFT code, on a shifted 2×2×2 mesh, with the ions' part from the harmonic modes at Γ. One soft mode can dominate that part in a cell.", "known_error": "These weren't checked against measurements, and defect levels in a quenched cell's gap can inflate them. In 16 cells the electronic constant was a median 7% above that of a method in VASP, and the static one 11%.", "electronic_dielectric_constant": 14.6, "static_dielectric_constant": 15.7, "mean_born_charges_e": {"H": -0.72, "Si": 0.17}}, "run_times": ["r²SCAN+rVV10 relaxation, perturbation theory with a field and Allen–Feldman sums in our DFT code (115 atoms): 1,737 s on 16 vCPUs (AMD EPYC)."]}